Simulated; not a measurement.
{"formula": "Ti2Ru", "space_group": "I4/mmm", "property": "orbital make-up of the electronic states", "method": {"name": "r²SCAN, with Löwdin's projections of the states", "program": "our DFT code", "known_error": "In our tests on 61 crystals, our DFT code and VASP agreed within 0.05 eV on a centre and 1 point on a share nine times in ten, but another choice of orbitals often changes a share by 10 to 60% of itself, and typically moves a centre by 0.1 eV, or by 0.3 for an early metal's d and 0.7 for a metal's p."}, "notes": ["Our DFT code projects the states on free atoms' orbitals, made orthogonal by Löwdin's method, and our own script averages over energy, so counts and shares are approximate.", "A shell's centre is the mean energy of the middle 80% of its filled states, over all its element's atoms, and its marks are the means around their 10% and 90% points. Its count includes its share of the bonds, so a formally empty shell has one too.", "Energies are from the Fermi level, and states are counted down to −12 eV, or −17 for Ti 3d. A shell may have gaps between its marks, so its centre is a mean and needn't be a level. Weight in a distant band can pull a mark far out, and the centre too.", "Densities of states are of both spins, and are converged to about 5%, except beside narrow peaks and in dips. Those at the Fermi level are averaged over about 0.1 eV, so beside a steep edge they take in its tail.", "The rest of the states lies in shells that aren't named, such as most elements' outer s, or in no orbital, as between the atoms. Most metals' empty p shells aren't projected on, so their neighbours' counts and shares take in part of that weight."], "caution": "The crystal's structure or ground state is in some doubt; see the notes after the results.", "structure": {"cell": {"a": 3.076, "c": 9.623}, "sites": [["Ti", "4e", 0, 0, 0.344], ["Ru", "2a", 0, 0, 0]], "relaxed_in": "r²SCAN", "starting_structure": "a calculated one, made by putting other elements into a structure from the Materials Project or the Crystallography Open Database and relaxing it with the learned potential PET-OMat"}, "values": {"filled_shells": {"Ti 3d": {"electrons_per_atom": 2.9, "centre_eV": -1.54, "lower_mark_eV": -3.6, "upper_mark_eV": -0.2}, "Ru 4d": {"electrons_per_atom": 7.4, "centre_eV": -2.74, "lower_mark_eV": -4.0, "upper_mark_eV": -1.3}}, "states_at_the_fermi_level_per_eV_per_atom": 0.94, "mean_states_per_eV_per_atom_in_ranges_from_the_fermi_level": {"−1.5 to 0 eV": 1.06, "−0.3 to 0 eV": 1.24, "0 to 0.3 eV": 0.71, "0 to 1.5 eV": 0.67}, "shares_at_the_fermi_level_percent": {"Ti 3d": 69, "Ru 4d": 12, "the rest": 20}, "states_at_the_fermi_level_per_eV_per_atom_of_its_element": {"Ti 3d": 0.97, "Ru 4d": 0.33}}, "ground_state": {"method": "r²SCAN", "program": "our DFT code", "energy_above_hull_meV_per_atom": 19, "magnetic_order": "none"}, "notes_on_the_results": {"notes": ["Within 1.5 eV of the Fermi level the density of states, per eV and atom and averaged over about 0.1 eV, is highest (1.75) at −0.40 eV. It stays above half of that from −0.62 to +0.08 eV. Within 1.5 eV of the Fermi level it is lowest (0.32) at +0.90 eV.", "The remaining notes are on the crystal's structure and ground state.", "Another structure of this formula, one from OQMD in space group Cmcm, lies 18 meV per atom below the crystal."]}, "run_times": {"this_property": ["Our DFT code, r²SCAN single point with density of states (3 atoms, 12×12×12 k-mesh, 22×22×22 k-mesh for the density of states): 22 s on 4 vCPUs (AMD EPYC)."]}}